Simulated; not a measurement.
{"formula": "Li5ThP3", "space_group": "Cmcm", "property": "band gap", "method": {"name": "HSE06, without phonons or spin–orbit coupling, but for the values that name the coupling", "program": "dft", "known_error": "In our tests on 27 semiconductors to which it gave under 1 eV, HSE06 missed the measured gap by 0.2 eV on average."}, "notes": ["HSE06's band edges were sought on its k-mesh, at points where the ground state's bands lie at or near their edges, and where its own levels pointed to a narrower gap. So a place that symmetry doesn't fix is usually taken from those bands, and is only rough.", "The change that spin–orbit coupling makes to the gap is from HSE06 made self-consistent with it.", "Coordinates of k are in the reciprocal axes of the conventional cell."], "structure": {"cell": {"a": 3.925, "b": 13.285, "c": 11.463}, "sites": [["Li", "4a", 0, 0, 0], ["Li", "8f", 0, 0.1905, 0.045], ["Li", "8f", 0, 0.4427, 0.6383], ["Th", "4c", 0, 0.807, 0.25], ["P", "4c", 0, 0.1327, 0.25], ["P", "8f", 0, 0.374, 0.0757]], "relaxed_in": "r²SCAN", "starting_structure": "a calculated one from the Alexandria database"}, "values": {"band_gap_eV": 0.64, "gap_type": "indirect", "valence_top_at": "near k = (0, 0.26, 0)", "conduction_bottom_at": "zone-boundary point k = (0, 1, 0)", "least_direct_gap_eV": 0.69, "least_direct_gap_at": "near k = (0, 0.78, 0)", "band_gap_with_spin_orbit_eV": 0.64, "least_direct_gap_with_spin_orbit_eV": 0.69}, "ground_state": {"method": "r²SCAN", "program": "dft", "energy_above_hull_meV_per_atom": 50, "band_gap_eV": 0.51, "band_gap_with_spin_orbit_eV": 0.51, "magnetic_order": "none"}, "run_times": {"this_property": ["HSE06 single point with band energies, 2 runs (18 atoms): 10 s (12 k-points, bands at 2 k-points) and 31 s (81 k-points, bands at 6 k-points) on 16 vCPUs (Intel Xeon).", "HSE06+SOC single point with band energies (18 atoms, 12 k-points, bands at 2 k-points): 1.9 min on 16 vCPUs (Intel Xeon).", "Together these used 42 vCPU-minutes."]}}